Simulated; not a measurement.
{"formula": "Rb3UPu2Te6", "space_group": "C2/m", "property": "electric field gradients and quadrupole couplings", "method": {"name": "r²SCAN+rVV10", "program": "dft", "known_error": "In our tests on 74 crystals, none a known magnet or with a U, 83 quadrupole couplings lay typically 10% from the measured ones, but small ones can be far off, and in four salts with nearly degenerate d orbitals Fe's Mössbauer splittings were mostly 1.6 to 3 times too large."}, "notes": ["The gradients are for atoms at rest. Vzz is the tensor's principal value of largest size. A coupling is the size of eQVzz/h, for the isotope's tabulated quadrupole moment Q (Stone, IAEA, INDC(NDS)-0833, 2021). A site's number counts its element's sites in the structure's order.", "Spin–orbit coupling is left out, which can move the gradients at and beside U, Pu and Te. In our tests it moved some heavy elements' by next to nothing, and Bi's in Bi₂Se₃ by over half.", "The gradients are those of the magnetic state, whose order, uneven filling of the orbitals or slight distortion can give a site a gradient or an asymmetry that the structure's symmetry forbids. Where it makes a site's atoms differ, the largest is given. An NQR line leaves out the hyperfine field of that order, which would split it.", "The remaining notes are on the crystal's structure and ground state.", "A partly filled 5f shell has several states in r²SCAN, and a calculation can end in one that is up to 0.1 eV per atom above the lowest, with another gap and another ranking of the magnetic orders.", "The ground state's moments on uranium and plutonium are the spins alone, without the orbital moments that spin–orbit coupling brings. The real moments on uranium and plutonium, and their order, may be quite different, or they may vanish.", "Spin–orbit coupling, which is left out, splits the 5f bands of uranium and plutonium, and may change the band gap markedly.", "r²SCAN+rVV10 can choose the wrong magnetic order, or give one to a crystal that really has none."], "caution": "The crystal's structure or ground state is in some doubt; see the notes after the results.", "structure": {"cell": {"a": 7.96, "b": 13.95, "c": 8.798, "beta": 107.84}, "sites": [["Rb", "2a", 0, 0, 0], ["Rb", "4g", 0, 0.3331, 0], ["U", "2d", 0, 0.5, 0.5], ["Pu", "4h", 0, 0.1667, 0.5], ["Te", "4i", 0.2339, 0, 0.7049], ["Te", "8j", 0.2347, 0.3337, 0.7048]], "relaxed_in": "r²SCAN+rVV10", "starting_structure": "a calculated one from the Alexandria database"}, "values": {"sites": {"Rb1": {"Vzz_1e21_V_per_m2": -2.95, "asymmetry": 0.05, "Vzz_axis": "at 47° to its shortest bond (to Te)", "isotope": "87Rb", "quadrupole_coupling_size_MHz": 9.53, "highest_NQR_line_MHz": 4.77}, "Rb2": {"Vzz_1e21_V_per_m2": -2.89, "asymmetry": 0.05, "Vzz_axis": "at 46° to its shortest bond (to Te)", "isotope": "87Rb", "quadrupole_coupling_size_MHz": 9.33, "highest_NQR_line_MHz": 4.67}, "U": {"Vzz_1e21_V_per_m2": null}, "Pu": {"Vzz_1e21_V_per_m2": null}, "Te1": {"Vzz_1e21_V_per_m2": -1.29, "asymmetry": 0.52}, "Te2": {"Vzz_1e21_V_per_m2": -1.54, "asymmetry": 0.72}}}, "ground_state": {"method": "r²SCAN+rVV10", "program": "dft", "energy_above_hull_meV_per_atom": 1, "magnetic_order": "ferromagnetic", "kind_of_order_is_decided_in_this_method": false}, "notes_on_the_results": {"notes": ["In 10²¹ V/m², Vzz comes out as +3.46 (asymmetry 0.49) at U and +9.97 (asymmetry 0.63) at Pu. That isn't given as a value, since the f shell may be partly filled, and this calculation can't be relied on for which of its orbitals are filled.", "The remaining notes are on the crystal's structure and ground state.", "The magnetic order is undecided, since the runs disagree on how the lowest states rank.", "The magnetic order is in doubt, since the runs that ranked the orders may have filled the orbitals differently.", "In r²SCAN+rVV10, a gap as narrow as this crystal's is often half the real one, or less."]}, "run_times": {"this_property": ["r²SCAN+rVV10 single point with electric field gradients (12 atoms, 192 k-points, spin-polarised): 42 min on 16 vCPUs (Intel Xeon)."]}}